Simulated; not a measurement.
{"series": "Loss of OH from Al(OH)ₙCl₃₋ₙ as a radical, in the gas", "what_changes": "the number of OH ligands, n", "about": "These values are gathered from the members' own records, and the series may have further members that aren't given here. A pair of members is compared in the methods that have both. The methods disagree on it if two put it in opposite orders, each by more than any stated margin, and it's otherwise too close to tell if one is within that margin. Signs are counted likewise. A percentage is null where the mean size is within the margin. Agreement between methods doesn't show that they're right.", "quantities": [{"quantity": "the reaction's enthalpy at 298 K, in kJ/mol", "methods_and_checks": ["Single points, in Gaussian bases, on PBE0-D3(BJ) structures, with shared vibrational and spin–orbit terms. CCSD(T) is in a triple-zeta basis, with MP2's correction to quadruple zeta. A member may never have been made. The check that follows covers only the members that are marked as within it. On 36 measured main-group bond enthalpies (nearly all to H, halogens or alkyls, and none of them to Ga or In), ωB97M-V is off by a mean of 10 kJ/mol (3.1%), and passes the marks that were set beforehand."], "members": [{"member": "AlCl2(OH)", "ωB97M-V": 532.4, "PBE0-D3(BJ)": 504.8, "r²SCAN-D4": 509.7, "ωB97M(2)": 529.1, "CCSD(T)": 532.1}, {"member": "AlCl(OH)2", "ωB97M-V": 537.4, "PBE0-D3(BJ)": 509.4, "r²SCAN-D4": 513.1, "ωB97M(2)": 532.6, "CCSD(T)": 536.4}, {"member": "Al(OH)3", "ωB97M-V": 542.5, "PBE0-D3(BJ)": 513.7, "r²SCAN-D4": 516.2, "ωB97M(2)": 536.5, "CCSD(T)": 540.9}], "agreement": {"margin": 4.0, "all methods": {"on_each_member's_sign": {"agree": 3, "disagree": 0}, "on_each_pair's_order": {"agree": 1, "disagree": 0, "too_close_to_tell": 2}}, "PBE0-D3(BJ) against ωB97M-V": {"on_each_member's_sign": {"agree": 3, "disagree": 0}, "on_each_pair's_order": {"agree": 3, "disagree": 0}, "mean_difference": -28.1, "mean_absolute_difference_as_percent_of_the_mean_size": 5.2, "mean_absolute_difference_in_changes_between_members_as_percent_of_their_mean_size": 11.9}, "r²SCAN-D4 against ωB97M-V": {"on_each_member's_sign": {"agree": 3, "disagree": 0}, "on_each_pair's_order": {"agree": 1, "disagree": 0, "too_close_to_tell": 2}, "mean_difference": -24.4, "mean_absolute_difference_as_percent_of_the_mean_size": 4.5, "mean_absolute_difference_in_changes_between_members_as_percent_of_their_mean_size": 35.6}, "ωB97M(2) against ωB97M-V": {"on_each_member's_sign": {"agree": 3, "disagree": 0}, "on_each_pair's_order": {"agree": 1, "disagree": 0, "too_close_to_tell": 2}, "mean_difference": -4.7, "mean_absolute_difference_as_percent_of_the_mean_size": 0.9, "mean_absolute_difference_in_changes_between_members_as_percent_of_their_mean_size": 26.7}, "CCSD(T) against ωB97M-V": {"on_each_member's_sign": {"agree": 3, "disagree": 0}, "on_each_pair's_order": {"agree": 3, "disagree": 0}, "mean_difference": -0.967, "mean_absolute_difference_as_percent_of_the_mean_size": 0.2, "mean_absolute_difference_in_changes_between_members_as_percent_of_their_mean_size": 12.9}}}, {"quantity": "the length of the bond that breaks, in Å", "methods_and_checks": ["Relaxed in PBE0-D3(BJ), in the DFT code. On 33 measured gas-phase bond lengths, PBE0-D3(BJ) is off by a mean of 0.009 Å (0.5%), and passes the marks that were set beforehand."], "members": [{"member": "AlCl2(OH)", "PBE0-D3(BJ)": 1.676}, {"member": "AlCl(OH)2", "PBE0-D3(BJ)": 1.683}, {"member": "Al(OH)3", "PBE0-D3(BJ)": 1.688}]}]}